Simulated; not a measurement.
{"formula": "C6H6CuN2O4", "space_group": "C2/c", "property": "relaxed structure and formation energy", "method": {"name": "r²SCAN+rVV10", "program": "dft", "known_error": "On molecular and organic crystals with hydrogen in our tests, none with a Hubbard U, it put 14 formation energies 0.1 eV per atom below their measured enthalpies, and made volumes 5% too small, on average. Its competing phases and elements may have used one too. Put on one zero, their energies agreed within 0.13 meV per atom in nine of ten, but about one magnetic run in fifty ended in another state."}, "notes": ["The hull is built from a list of measured and predicted phases of these elements, in the same method. Most of those were relaxed by a learned potential and then loosely by DFT, which in a few left the potential's cell as it was.", "In our tests the cohesive energies of 22 transition metals missed by 0.4 eV per atom on average, and a compound carries its elements' errors in proportion.", "The formation energy leaves out zero-point energy, which matters with so much hydrogen.", "An organic compound can lie far above the hull and still keep, since its bonds change only over high barriers.", "The groups are judged by their atoms' distances, and leave out bonds to metals.", "A label such as C1 counts that element's sites, in the structure's order.", "The formation energy is relative to fcc Cu, graphite, O₂ molecules, N₂ molecules and H₂ molecules.", "Our list of phases has no other structure of this formula, so none was compared.", "r²SCAN binds monovalent Cu in oxides too weakly against divalent Cu and the metal, by about 0.1 eV for each Cu atom in our test against measurement. So it makes Cu₂O unstable against CuO and Cu, though the real one is stable.", "Its gap is called direct or indirect in the zone of the magnetic cell, which is twice as large as the crystal's primitive cell and folds its bands.", "Without a U, the gap in r²SCAN+rVV10 of a compound with moments on an open d shell can be several times too narrow.", "r²SCAN+rVV10 can choose the wrong magnetic order, or give one to a crystal that really has none."], "values": {"formation_energy_eV_per_atom": -0.413, "energy_above_hull_meV_per_atom": 245, "cohesive_energy_eV_per_atom": 4.91, "band_gap_eV": 1.66, "gap_is_direct": false, "least_direct_gap_eV": 1.67, "density_g_per_cm3": 2.11, "volume_Å3_per_atom": 9.66, "magnetic_order": "antiferromagnetic", "kind_of_order_is_decided_in_this_method": true, "net_moment_μB_per_formula_unit": 0.0, "covalent_groups_of_non_metals_per_formula_unit": {"C4H4N2": 1, "CHO2": 2}, "dimensions_of_bonding": 3, "is_polar": false, "nearest_neighbours_Å": {"C–H": 1.08, "C–O": 1.24, "C–N": 1.33, "Cu–O": 1.96}, "neighbours": {"Cu": "4 O (2 at 1.96 and 2 at 2.38 Å) and 2 N at 2.02 Å [CuO₄N₂ octahedron, uneven bonds]", "C1": "1 H at 1.08 Å and 2 C at 1.38 Å (C–C–C 118°)", "C2": "1 H at 1.08 Å and 2 N at 1.33 Å (N–C–N 124°)", "C3": "1 H at 1.08 Å, 1 N at 1.34 Å and 1 C at 1.38 Å (N–C–C 121°)", "C4": "1 H at 1.10 Å and 2 O at 1.24 and 1.27 Å (O–C–O 123°)", "O1": "1 C at 1.24 Å and 1 Cu at 2.38 Å (C–O–Cu 117°)", "O2": "1 C at 1.27 Å and 1 Cu at 1.96 Å (C–O–Cu 125°)", "N": "2 C at 1.33 and 1.34 Å (118° apart) and 1 Cu at 2.02 Å", "H1, H2, H3 and H4": "1 C at 1.08 to 1.10 Å"}, "lowest_mixture_of_other_formulas": [{"formula": "NH4HCO3", "space_group": "Pccn", "share_of_atoms": 0.526, "formation_energy_eV_per_atom": -0.965, "structure_is_from": "the Materials Project"}, {"formula": "C3H3O3N3", "space_group": "C2/c", "share_of_atoms": 0.21, "formation_energy_eV_per_atom": -0.711, "structure_is_from": "the Materials Project"}, {"formula": "C", "share_of_atoms": 0.21}, {"formula": "Cu", "share_of_atoms": 0.053}], "energy_above_that_mixture_meV_per_atom": 245}, "measured": ["Measured at 295 K: a = 14.464 Å, b = 7.721 Å, c = 8.517 Å and β = 126.08° (Manson et al., Inorganic Chemistry, 2005; COD 4308564). The relaxed volume is 4.5% smaller. In the measured cell, the relaxed fractional coordinates put every atom but H within 0.07 Å of its measured place, and every H within 0.23 Å. A measured place of H is often rough, above all where it was found with X-rays, which hardly see H and put it too near the atom that it is bonded to.", "Measured: volume 10.12 Å³/atom (295 K, diffraction).", "Measured: volume 9.49 Å³/atom (20 K, diffraction)."], "structure": {"cell": {"a": 13.921, "b": 7.59, "c": 8.451, "beta": 124.71}, "sites": [["Cu", "4c", 0.25, 0.25, 0], ["C", "4e", 0, 0.1653, 0.25], ["C", "4e", 0, 0.8122, 0.25], ["C", "8f", 0.1024, 0.071, 0.365], ["C", "8f", 0.1649, 0.4603, 0.6595], ["O", "8f", 0.1468, 0.4981, 0.0022], ["O", "8f", 0.2162, 0.3185, 0.7489], ["N", "8f", 0.102, 0.1057, 0.8617], ["H", "4e", 0, 0.3076, 0.25], ["H", "4e", 0, 0.6698, 0.25], ["H", "8f", 0.1363, 0.4509, 0.2282], ["H", "8f", 0.1862, 0.1343, 0.4597]], "relaxed_in": "r²SCAN+rVV10", "before_relaxation": {"source": "a measured one from the Crystallography Open Database", "space_group": "C2/c", "cell": {"a": 14.464, "b": 7.721, "c": 8.517, "beta": 126.08}, "sites": [["Cu", "4c", 0.25, 0.25, 0], ["C", "4e", 0, 0.159, 0.25], ["C", "4e", 0, 0.8124, 0.25], ["C", "8f", 0.1008, 0.0661, 0.3573], ["C", "8f", 0.1664, 0.4601, 0.6593], ["O", "8f", 0.1503, 0.4954, 0.0052], ["O", "8f", 0.2135, 0.3228, 0.7498], ["N", "8f", 0.1012, 0.1071, 0.856], ["H", "4e", 0, 0.2795, 0.25], ["H", "4e", 0, 0.6919, 0.25], ["H", "8f", 0.1414, 0.4646, 0.2123], ["H", "8f", 0.17, 0.1253, 0.4322]]}}, "notes_on_the_results": {"notes": ["DFT reaches this structure both by itself and after a learned potential has taken the relaxation's first steps. No distortion of lower symmetry was looked for, except any that an order of spins or orbitals brings, so the crystal may be unstable against one.", "The relaxed crystal is itself among the listed phases, and the Materials Project or the COD lists a sample in its space group."]}, "run_times": {"relaxation_and_ground_state": ["The learned potential PET-MAD, first guess at the structure, which DFT may not use (38 atoms): 23 s on 4 vCPUs (Intel Xeon).", "r²SCAN+rVV10 single point, 12 runs (spin-polarised): from 7 s (38 atoms, 16 k-points, light settings) to 43 s (76 atoms, 60 k-points) on 16 vCPUs (AMD EPYC), summing to 3.2 min.", "r²SCAN+rVV10 single point (38 atoms, 16 k-points, light settings): 9 s on 4 vCPUs (AMD EPYC).", "r²SCAN+rVV10 relaxation, 2 runs (38 atoms, spin-polarised): 15 s (16 k-points, 9 steps) and 25 s (3×3×3 k-mesh, 11 steps) on 16 vCPUs (AMD EPYC).", "r²SCAN+rVV10 single point with band energies, 2 runs (76 atoms, 60 k-points, spin-polarised): 92 s (bands at 59 k-points) and 2.2 min (bands at 21 k-points) on 16 vCPUs.", "Together these used 2.0 vCPU-hours."]}}